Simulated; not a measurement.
{"formula": "V3Si", "space_group": "Pm-3n", "property": "dilute substitutional solute", "of": {"solute": "Au"}, "method": {"name": "r²SCAN supercell, relaxed in a fixed cell and corrected for its strain", "program": "dft", "known_error": "In pure non-magnetic metals, plain r²SCAN missed 22 measured heats of solution by 0.13 eV on average and up to 0.5, 32 changes of volume by 0.6 Å³ and up to 3.8, with transition metals' the worst, and 18 bindings with a vacancy by 0.07 eV and up to 0.2, and all three heats at saturation were 0.3 to 0.7 eV too high; no compound was checked; no magnet was checked in this functional."}, "notes": ["One atom of Au took the place of one of Si or V in a ferromagnetic supercell of 64 atoms that repeats every 9.4 Å, and the atoms were relaxed in the fixed cell. Each of two unlike sites was calculated."], "caution": "The crystal's structure or ground state is in some doubt; see the notes after the results.", "values": {"replaces": "Si", "heat_of_solution_from_its_element_eV": -0.4, "chemical_potential_of_the_replaced_atom_for_that_heat_from_its_element_eV": -1.87, "heat_of_solution_at_saturation_eV": -0.08, "change_of_volume_Å3_per_solute_atom": 5.3}, "structure": {"cell": {"a": 4.677}, "sites": [["V", "6c", 0.25, 0, 0.5], ["Si", "2a", 0, 0, 0]], "relaxed_in": "r²SCAN", "starting_structure": "a measured one from the Crystallography Open Database"}, "ground_state": {"method": "r²SCAN", "program": "dft", "energy_above_hull_meV_per_atom": 0, "magnetic_order": "ferromagnetic", "kind_of_order_is_decided_in_this_method": false}, "notes_on_the_results": {"notes": ["Its heat of solution on Si is −0.40 eV, counted from fcc Au (space group Fm-3m), so dissolving it gives off heat. That is for the growth of the host that favours the solute most, with a chemical potential, counted from the element at 0 K, of −1.87 eV for Si, in equilibrium with solid V₁₃Si₃ from our own calculations. The heat would be 0.21 eV on V, in the growth that favours each. So those differences needn't be site preferences. The Au prefers the site of Si to that of V by 0.84 eV where the host is grown poorest in Si, and the site of V to that of Si by 0.08 eV where it is poorest in V. At saturation the heat on Si is −0.08 eV, with chemical potentials, counted from the elements at 0 K, of −0.21 eV for Au and −1.76 eV for Si, in equilibrium with solid V₃Au from the Materials Project. With little or no cost even then, it may dissolve far beyond the dilute limit, or form a compound that isn't listed.", "With the Au on Si, relaxing moves the nearest atoms: 12 V by 0.07 Å outwards. The Au stays on the site, and as nearest neighbours has 12 V at 2.69 Å. By the cell's stress and the host's bulk modulus, each atom of Au would swell the crystal by 5.3 Å³, or 42% of a mean atom's volume. For the fixed cell's strain, 0.01 eV has been taken off its energy there. The Au has next to no moment. It changes the crystal's net moment by −8.83 μB. The supercell loses most of its net moment, so a lone defect's effect on the moment may be very different.", "On V the Au would change the volume by +2.9 Å³, and has 10 V at 2.51 to 2.88 Å and 4 Si at 2.69 Å.", "No site between the atoms was calculated. Each cell was relaxed again after the Au had been pushed 0.3 Å off its place, so that no symmetry could hold it. That gained no more than 0.02 eV. A lower form may still have been missed. Zero-point motion and the entropy of vibrations are left out.", "The remaining notes are on the crystal's structure and ground state.", "The magnetic order is undecided, since the lowest states are too close to rank with confidence. DFT often gives a metal weak moments that the real one lacks, so this one's may not be real."]}, "run_times": {"this_property": ["Choice of a supercell: 6 s on 16 vCPUs (AMD EPYC).", "r²SCAN single point (8 atoms, 2,048 k-points, spin-polarised): 15 s on 4 vCPUs (AMD EPYC).", "r²SCAN single point, 2 runs (8 atoms, 2,048 k-points, spin-polarised): 19 to 21 s each on 4 vCPUs (AMD EPYC).", "r²SCAN single point, 2 runs (64 atoms, 256 k-points): 39 s to 1.8 min each on 16 vCPUs (AMD EPYC).", "r²SCAN relaxation in a fixed cell, 8 runs (64 atoms, 3×3×3 k-mesh): from 36 s (spin-polarised, 4 steps) to 3.2 min (spin-polarised, 7 steps) on 16 vCPUs (AMD EPYC), summing to 13 min.", "Together these used 4.2 vCPU-hours.", "Its runs, timed or not, include those on the perfect crystal, but not any shared ones behind its elements' energies and its competing phases."]}}